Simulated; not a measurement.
{"formula": "BiScO3", "space_group": "R3c", "property": "surface energy and band edges", "of": {"face": "(0 0 0 1)", "terminations": ["Sc, with 3 O at 0.90 Å beneath it as cut", "Bi, with 3 O at 0.81 Å beneath it as cut"]}, "method": {"name": "r²SCAN on a slab", "program": "dft"}, "notes": ["Those differ slightly, which adds to the error of any difference between the runs, and can by itself fail a check.", "The cut breaks 10.5 Bi–O (2.26 Å) and 10.5 Sc–O (2.19 Å) bonds per nm², for the two new faces together.", "The slab's two sides differ, so its energy and stress are their means, and any pair of numbers is in the order of the terminations.", "The slab is bare and stoichiometric. A learned potential (PET-OMat) chose its cut.", "The values leave out spin–orbit coupling.", "The remaining notes are on the crystal's structure and ground state.", "With spin–orbit coupling a gap in r²SCAN is usually too narrow, so it needn't be nearer the real one than the gap without."], "caution": "Some of these results are doubtful; see the notes after them.", "values": {"mean_surface_energy_J_per_m2": null, "ionisation_energy_eV": null, "electron_affinity_eV": null}, "structure": {"cell": {"a": 5.756, "c": 14.423}, "sites": [["Bi", "6a", 0, 0, 0], ["Sc", "6a", 0, 0, 0.2148], ["O", "18b", 0.1013, 0.359, 0.2772]], "relaxed_in": "r²SCAN", "starting_structure": "a calculated one from the Materials Project", "slab": {"atoms": 50, "thickness_A": 24.0, "surface_cell": {"a": 5.76, "b": 5.76, "gamma": 120.0}}}, "ground_state": {"method": "r²SCAN", "program": "dft", "energy_above_hull_meV_per_atom": 27, "magnetic_order": "none"}, "notes_on_the_results": {"notes": ["As cut, the slab has an electric field inside, from a polar cut or from charge that passes between its sides, and it wasn't relaxed. Another termination of this face needn't have one. Such a field tilts a slab's levels, and makes its energy depend on its thickness. So its figures are unreliable, and none is given as a value.", "The remaining notes are on the crystal's structure and ground state.", "Without spin–orbit coupling, a wide gap in r²SCAN of an oxide of Bi is typically within about 10% of the measured edge of absorption."], "on_the_method": {"known_error": "None applies, since it gives no value."}}, "run_times": {"this_property": ["The learned potential PET-OMat, first guess at the structure, which DFT may not use (10 atoms): 10 s on 4 vCPUs (AMD EPYC).", "The learned potential PET-OMat, screening and relaxations of candidate slabs, 5 runs (at most 128 atoms): from 58 s (1 face) to 7.4 min (14 faces) on 16 vCPUs (AMD EPYC), summing to 14 min.", "r²SCAN single point (50 atoms, 16 k-points, cell with vacuum): 97 s on 16 vCPUs (AMD EPYC).", "r²SCAN single point, 5 runs: from 9 s (10 atoms, 96 k-points) to 56 s (40 atoms, 12 k-points, cell with vacuum) on 4 vCPUs, summing to 1.9 min.", "r²SCAN single point (70 atoms, 8 k-points, cell with vacuum): 46 s on 16 vCPUs (Intel Xeon).", "r²SCAN single point, 13 runs: from 17 s (40 atoms, 12 k-points, cell with vacuum) to 4.4 min (80 atoms, 60 k-points, cell with vacuum) on 16 vCPUs (AMD EPYC), summing to 14 min.", "r²SCAN single point, 2 runs: 10 s (10 atoms, 80 k-points) and 23 s (40 atoms, 6 k-points, cell with vacuum) on 4 vCPUs (AMD EPYC).", "r²SCAN relaxation in a fixed cell (40 atoms, 6 k-points, cell with vacuum, 10 steps): 3.4 min on 4 vCPUs (Intel Xeon Platinum 8259CL).", "r²SCAN relaxation in a fixed cell (70 atoms, 6 k-points, cell with vacuum, 7 steps): 50 s on 16 vCPUs (AMD EPYC).", "r²SCAN relaxation in a fixed cell, 3 runs (6 k-points, cell with vacuum): from 19 s (40 atoms, 7 steps) to 2.4 min (110 atoms, 8 steps) on 16 vCPUs (AMD EPYC), summing to 3.2 min.", "r²SCAN single point with band energies, 2 runs (cell with vacuum): 1.7 min (60 atoms, 12 k-points, bands at 29 k-points) and 3.1 min (110 atoms, 8 k-points, bands at 18 k-points) on 16 vCPUs (AMD EPYC).", "r²SCAN single point with band energies, 2 runs (10 atoms, bands at 1 k-point): 6 s (50 k-points) and 6 s (4×4×4 k-mesh) on 4 vCPUs (AMD EPYC).", "HSE06 single point with band energies (10 atoms, 50 k-points, bands at 4 k-points): 17 s on 16 vCPUs (AMD EPYC).", "HSE06 single point, 2 runs (cell with vacuum): 63 s (40 atoms, 6 k-points) and 1.9 min (70 atoms, 3 k-points) on 16 vCPUs (AMD EPYC).", "Together these used 12 vCPU-hours.", "These runs were for 6 cuts of its faces together."]}}